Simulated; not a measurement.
{"formula": "Cs2CeHo2Se6", "space_group": "C2/m", "property": "band gap", "method": {"name": "HSE06, without phonons or spin–orbit coupling", "program": "our DFT code", "known_error": "In our three tests on gaps that end in an empty f level, HSE06 without spin–orbit coupling lay 0 to 1.1 eV above the measured optical gap."}, "notes": ["Real 4f levels can lie within the gap, and absorb light below it.", "Coordinates of k are in the reciprocal axes of the conventional cell.", "The remaining notes are on the crystal's structure and ground state.", "Ho is calculated as trivalent, with its 4f electrons held in the core, so their moment and levels are left out. Its PAW file is pslibrary's, regenerated with an added f projector that was set by agreement with VASP.", "r²SCAN leaves the 4f electron of trivalent Ce at the Fermi level, which can make an insulator a metal. A partly filled 4f shell has several states in r²SCAN, and a calculation can end in one that is up to 0.1 eV per atom above the lowest."], "caution": "The crystal's structure or ground state is in some doubt; see the notes after the results.", "structure": {"cell": {"a": 7.172, "b": 12.447, "c": 8.805, "beta": 105.91}, "sites": [["Cs", "4g", 0, 0.1673, 0], ["Ce", "2c", 0, 0, 0.5], ["Ho", "4h", 0, 0.3332, 0.5], ["Se", "4i", 0.273, 0, 0.3166], ["Se", "8j", 0.2288, 0.1667, 0.6835]], "relaxed_in": "r²SCAN+rVV10", "starting_structure": "a calculated one from the Alexandria database"}, "values": {"band_gap_eV": 2.07, "gap_type": "indirect", "valence_top_at": "Γ", "conduction_bottom_at": "zone-boundary point k = (0.5, 0.5, −0.5)", "least_direct_gap_eV": 2.1, "least_direct_gap_at": "zone-boundary point k = (0, 0, 0.5)"}, "ground_state": {"method": "r²SCAN+rVV10", "program": "our DFT code", "energy_above_hull_meV_per_atom": 20, "band_gap_eV": 1.13, "magnetic_order_without_the_4f_moments_of_Ho": "none"}, "notes_on_the_results": {"notes": ["The remaining notes are on the crystal's structure and ground state.", "Its Ce comes out tetravalent, with no moment, which is doubtful in a compound without N, O, F or Cl: in our tests Ce was trivalent in all 30 such compounds that had a gap and a measured structure, though most of their formulas ask for that. So the real crystal, if it exists, may have moments on Ce, and then a narrower gap or none, whatever the method's usual error."]}, "run_times": {"this_property": ["Our DFT code, HSE06 single point with band energies (11 atoms, 45 k-points, bands at 8 k-points): 6.4 min on 16 vCPUs (Intel Xeon)."]}}